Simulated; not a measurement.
{"fragment": "cyclo[C(C)CCHCHCH]", "formula": "C6H3", "face": "Rh(211)", "about": "Part of a network of reactions for the thermal atomic layer deposition of Rh on itself. The slab was cut from the crystal at rev-vdW-DF2's lattice (a = 3.811 Å), and is 8.4 Å thick, with its lowest 50% of atoms held. It has (111) terraces three atoms wide, between (100) steps. In rev-vdW-DF2's tests of this slab with Cl, CO and an adatom, a finer k-mesh than the energies' moved an energy of adsorption by up to 0.02 eV (1.3%), a wider cell (where the site was the same) by 0.006 eV (0.4%), and more held layers by 0.03 eV (1.7%), where the percentages are of those energies' mean size. The clean slab has no moment in rev-vdW-DF2, but r²SCAN+rVV10 has a magnetic state that is 2 meV an atom lower, which isn't used.", "method": "Plane-wave PAW DFT. rev-vdW-DF2 made the structures and vibrations, from starts that learned potentials proposed, and r²SCAN+rVV10, optB88-vdW and RPBE are single points on those structures. optB88-vdW is close kin to rev-vdW-DF2, so their agreement shows little, and RPBE has no dispersion, so it binds large fragments too weakly. A star marks what is adsorbed. Each fragment is alone in its cell on a clean face, where a film that grows is crowded and rough. Energies are electronic, with no zero-point energy unless they say so. The slab is Rh72, with its lowest 36 atoms held, in a cell of 1.07 nm² by 25 Å, with a dipole correction. Its k-mesh is 2×2 shifted for structures and 3×3 for energies, which are extrapolated from a Gaussian smearing of 0.2 eV. Each energy had a search for lower electronic states. rev-vdW-DF2's also tested for a magnet, and the other methods have spin only where it found one. Free molecules and solids were relaxed in rev-vdW-DF2 too, in cells and meshes of their own, and each method has one cutoff for them and the slab. Atoms count as bonded within 1.22 times the sum of their covalent radii plus 0.1 Å, and hollows of different stacking aren't told apart. Wavenumbers are with the slab held still, so by the reduced mass the stretch of a bond to one of its atoms is too low, by up to about half where that atom is much the lighter.", "search": "The learned potential PET-MAD relaxed 112 starts, which were made by docking it at random sites. It then tried 96 changes to the lowest. Another learned potential relaxed 144 more starts. DFT relaxed 5 of the proposed structures.", "known_errors": ["Against 9 binding energies of H, O and small molecules on Ru, Rh and Ir, derived from measurements, the mean absolute error was 0.33 eV (29% of the mean size) in rev-vdW-DF2, 0.49 (43%) in r²SCAN+rVV10, 0.33 (29%) in optB88-vdW and 0.29 (25%) in RPBE. In rev-vdW-DF2, all of them were too strong. RPBE's error is mostly that of NH₃ and two alkanes, which it binds too weakly or not at all. In rev-vdW-DF2, 7 differences between them of over 0.2 eV (0.61 on average) were 25% off, and 100% had the right sign. So rev-vdW-DF2 missed our pass mark (0.2 eV and 25%, with differences under 50% off and 85% right in sign). Trends between faces are barely tested. No measured case had a halogen, a precursor or a large ligand, or was on Mo or a compound.", "A random 75 early fragments were searched again, about three times as hard and from another seed. In rev-vdW-DF2 that found a state over 0.1 eV lower (3% of a mean formation energy) in 6 of them, by at most 0.8 eV. The larger ones among them had had about 50 to 65 starts on PET-MAD, where later ones have 112."], "first_starts_that_became_something_else_on_PET-MAD": {"cyclo[C(C)CCHCCH]* + H*": 3, "cyclo[C(C)CCHCHC]* + H*": 1, "cyclo[C(C)CCCHCH]* + H*": 1, "cyclo[CCCHCHCH]* + C*": 1}, "formation_energy_eV": {"reaction": "6 CH4(g) → cyclo[C(C)CCHCHCH]* + 10.5 H2(g)", "rev-vdW-DF2": 5.98, "r²SCAN+rVV10": 6.52, "optB88-vdW": 6.22, "RPBE": 8.33, "range": "2.35 eV, 35% of their mean size (0.54 eV without RPBE)", "signs": "agree"}, "in_rev-vdW-DF2": {"bonded": "C to 3 Rh; C to 1 Rh (×4); C to 2 Rh", "bonds_to_the_slab_Å": {"C1–Rh(s)": [1.93, 2.01, 2.08], "C2–Rh(s)": [2.26], "C3–Rh(s)": [2.0, 2.35], "C4–Rh(s)": [2.28], "C6–Rh(s)": [2.31], "C8–Rh(s)": [2.09]}, "own_bonds_Å": {"C1–C2": 1.44, "C2–C3": 1.48, "C3–C4": 1.48, "C4–H5": 1.09, "C4–C6": 1.44, "C6–H7": 1.09, "C2–C8": 1.47, "C6–C8": 1.46, "C8–H9": 1.09}, "bader_charge_e": -0.68, "bader_charges_e": {"C1": -0.33, "C2": -0.06, "C3": -0.2, "C4": -0.1, "H5": 0.08, "C6": -0.1, "H7": 0.07, "C8": -0.1, "H9": 0.07}, "work_function_eV": {"clean": 5.15, "with_it": 4.64}, "d_band_centre_of_the_bonded_atoms_when_clean_eV": -1.78, "largest_move_of_a_slab_atom_Å": 0.2, "wavenumbers_cm-1": "143 223 245 298 312 390 452 557 570 608 719 739 758 777 839 897 960 1012 1043 1109 1182 1276 1295 1319 3059 3083 3096", "poses_and_their_eV_above_it_on_the_structures_mesh": [["C to 3 Rh; C to 1 Rh (×4); C to 2 Rh", 0.0], ["C to 3 Rh; C to 1 Rh (×4); C to 2 Rh", 0.03], ["C to 3 Rh; C to 2 Rh (×2); C to 1 Rh (×2)", 0.27], ["C to 3 Rh; C to 2 Rh", 0.38]], "structure_Å": "C1 0.00 0.00 0.14; C2 0.57 -1.11 0.86; C3 1.97 -1.49 0.54; C4 2.21 -2.78 1.21; H5 3.21 -3.10 1.50; C6 1.01 -3.17 1.90; H7 0.97 -3.88 2.73; C8 -0.03 -2.16 1.70; H9 -0.81 -1.95 2.43; Rh(s) -1.44 0.50 -1.17; Rh(s) 0.67 -1.24 -1.39; Rh(s) 1.02 1.45 -0.64; Rh(s) 3.13 -0.35 -0.61; Rh(s) 1.34 -4.57 0.10; Rh(s) -0.90 -3.06 0.03"}, "run_times": ["a search for a fragment's poses with the learned potential PET-MAD (81 atoms): 991 s on 16 vCPUs (Intel Xeon).", "relaxations with a learned potential, and not DFT (81 atoms): 11 s on one shared H100.", "rev-vdW-DF2 relaxation of a slab, 6 runs (72 to 81 atoms): 34 to 165 s each on 16 vCPUs (AMD EPYC, Intel Xeon).", "rev-vdW-DF2 single point on a slab, with a search for lower electronic states, 3 runs (72 to 81 atoms): 25 to 459 s each on 16 vCPUs (AMD EPYC).", "r²SCAN+rVV10 single point on a slab, with a search for lower electronic states, 2 runs (72 to 81 atoms): 122 to 183 s each on 16 vCPUs (AMD EPYC).", "optB88-vdW single point on a slab, with a search for lower electronic states, 2 runs (72 to 81 atoms): 38 to 47 s each on 16 vCPUs (AMD EPYC).", "RPBE single point on a slab, with a search for lower electronic states, 2 runs (72 to 81 atoms): 29 to 142 s each on 16 vCPUs (AMD EPYC, Intel Xeon).", "rev-vdW-DF2 force constants of an adsorbate by finite differences in the DFT code, 2 runs (81 atoms): 570 to 681 s each on 16 vCPUs (AMD EPYC, Intel Xeon)."]}